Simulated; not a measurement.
{"formula": "CoPt9Sn2", "space_group": "P4/mmm", "property": "Mössbauer parameters", "of": {"nucleus": "119Sn"}, "method": {"name": "r²SCAN", "program": "dft", "known_error": "In our tests its isomer shifts missed 27 measured ones by 0.12 mm/s on average, and its splittings were typically a quarter off, and too large for tin(II)."}, "notes": ["The parameters are for atoms at rest. Velocities are for the γ ray of 23.87 keV. The splitting has the sign of eQVzz, for the excited level's tabulated quadrupole moment Q of −132 mb (Stone, IAEA, INDC(NDS)-0833, 2021).", "The hyperfine field rests on the calculated magnetic order, leaves out its orbital and dipolar parts, and isn't given as a value. At Sb in Pd₂MnSb it was 15% too large (Phys. Rev. C 13, OSTI 7362589).", "The isomer shift is against CaSnO₃ or SnO₂, from the density at the nucleus by a straight line that is fitted to the measured shifts of 27 sites. How well it ranks similar crystals hasn't been tested.", "Spin–orbit coupling is left out, which can move the gradients at and beside Pt and Sn. In our tests it moved some heavy elements' by next to nothing, and Bi's in Bi₂Se₃ by over half.", "The gradients are those of the magnetic state, whose order, uneven filling of the orbitals or slight distortion can give a site a gradient or an asymmetry that the structure's symmetry forbids.", "The remaining notes are on the crystal's structure and ground state.", "r²SCAN puts the magnetic metals Cr, Fe and Co too low in energy beside many of their compounds, so one that has been made can seem unstable, most of all where that element is among its competing phases.", "r²SCAN can give a metal moments that are too large, or that the real one lacks, and can choose the wrong order."], "structure": {"cell": {"a": 3.975, "c": 11.946}, "sites": [["Co", "1a", 0, 0, 0], ["Pt", "1c", 0.5, 0.5, 0], ["Pt", "2e", 0, 0.5, 0.5], ["Pt", "2h", 0.5, 0.5, 0.33], ["Pt", "4i", 0, 0.5, 0.1568], ["Sn", "2g", 0, 0, 0.3268]], "relaxed_in": "r²SCAN", "starting_structure": "a calculated one from the Alexandria database"}, "values": {"sites": {"Sn": {"isomer_shift_mm_per_s": 1.43, "quadrupole_splitting_mm_per_s": -0.1, "Vzz_1e21_V_per_m2": 1.21, "asymmetry": 0, "Vzz_axis": "along c", "contact_hyperfine_field_T": null}}}, "ground_state": {"method": "r²SCAN", "program": "dft", "energy_above_hull_meV_per_atom": 15, "magnetic_order": "antiferromagnetic"}, "notes_on_the_results": {"notes": ["At Sn the calculation gives a contact hyperfine field of size 15.6 T.", "By Löwdin's projections, Sn's valence shell holds 1.45 s and 2.61 p electrons, of which the p orbital along the axis of Vzz holds 0.87 electrons, and the two across it 0.87 each on average. These counts move charge from anions to cations, so they compare only between sites with like neighbours, and to about 0.03 electron. In our tests an imbalance of under 0.2 electron followed the gradient poorly. In a few test crystals an s electron was worth about +3.6 mm/s of shift, and a p electron −0.4."]}, "run_times": {"this_property": ["r²SCAN single point with electric field gradients, 2 runs (24 atoms, spin-polarised): 64 s (324 k-points) and 2.5 min (512 k-points) on 16 vCPUs (Intel Xeon).", "r²SCAN single point (24 atoms, 324 k-points, spin-polarised): 1.8 min on 16 vCPUs (Intel Xeon).", "Together these used 86 vCPU-minutes."]}}